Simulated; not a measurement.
{"formula": "La2HfO5", "space_group": "C2/c", "property": "orbital make-up of the electronic states", "method": {"name": "r²SCAN, with Löwdin's projections of the states", "program": "our DFT code", "known_error": "In our tests on 61 crystals, our DFT code and VASP agreed within 0.05 eV on a centre and 1 point on a share nine times in ten, but another choice of orbitals often changes a share by 10 to 60% of itself, and typically moves a centre by 0.1 eV, or by 0.3 for an early metal's d and 0.7 for a metal's p."}, "notes": ["Our DFT code projects the states on free atoms' orbitals, made orthogonal by Löwdin's method, and our own script averages over energy, so counts and shares are approximate.", "A shell's centre is the mean energy of the middle 80% of its filled states, over all its element's atoms, and its marks are the means around their 10% and 90% points. Its count includes its share of the bonds, so a formally empty shell has one too.", "What a shell has below the lowest energy that is counted, as in the 2s bands of N, O and F, is left out, so its count can be short.", "Energies are from the valence-band top, and states are counted down to −12 eV. A shell may have gaps between its marks, so its centre is a mean and needn't be a level. Weight in a distant band can pull a mark far out, and the centre too.", "The shares of the highest filled and the lowest empty state are means over any states that are degenerate with them. Those within 0.3 eV can differ, since a flatter band nearby can outweigh that state.", "The rest of the states lies in shells that aren't named, such as most elements' outer s, or in no orbital, as between the atoms. Most metals' empty p shells aren't projected on, so their neighbours' counts and shares take in part of that weight.", "The d shell of La is wide enough to take in part of the neighbours' states, so its weight in the filled states can be too high.", "The f shell of La is empty in the free atom, so its count is mixed in from other states, and its weight in the filled states depends much on the projection.", "r²SCAN puts the empty f levels of La too low, so their share of the lowest empty states can be too high.", "These states are calculated without spin–orbit coupling, which would split Hf 5d.", "The remaining notes are on the crystal's structure and ground state.", "The gap in r²SCAN is typically 20 to 30% too narrow, by our tests."], "caution": "The crystal's structure or ground state is in some doubt; see the notes after the results.", "values": {"filled_shells": {"La 5d": {"electrons_per_atom": 1.1, "centre_eV": -2.19, "lower_mark_eV": -3.2, "upper_mark_eV": -0.8}, "La 4f": {"electrons_per_atom": 0.2, "centre_eV": -1.25, "lower_mark_eV": -2.7, "upper_mark_eV": -0.3}, "Hf 5d": {"electrons_per_atom": 1.7, "centre_eV": -2.59, "lower_mark_eV": -3.3, "upper_mark_eV": -1.3}, "O 2p": {"electrons_per_atom": 4.8, "centre_eV": -1.62, "lower_mark_eV": -3.1, "upper_mark_eV": -0.4}}, "shares_within_0.3_eV_of_the_valence_band_top_percent": {"O 2p": 91, "La 4f": 2, "La 5d": 2, "Hf 5d": 1, "the rest": 4}, "shares_within_0.3_eV_of_the_conduction_band_bottom_percent": {"La 5d": 27, "La 4f": 21, "Hf 5d": 17, "O 2p": 6, "the rest": 29}, "shares_of_the_highest_filled_state_percent": {"O 2p": 91, "La 4f": 3, "La 5d": 2, "the rest": 4}, "shares_of_the_lowest_empty_state_percent": {"La 5d": 24, "La 4f": 18, "Hf 5d": 16, "O 2p": 5, "the rest": 36}}, "structure": {"cell": {"a": 11.718, "b": 5.624, "c": 7.889, "beta": 110.5}, "sites": [["La", "8f", 0.1712, 0.4739, 0.3325], ["Hf", "4a", 0, 0, 0], ["O", "4e", 0, 0.1319, 0.25], ["O", "8f", 0.1367, 0.2475, 0.0347], ["O", "8f", 0.1473, 0.2409, 0.6031]], "relaxed_in": "r²SCAN", "starting_structure": "a calculated one from the Alexandria database"}, "ground_state": {"method": "r²SCAN", "program": "our DFT code", "energy_above_hull_meV_per_atom": 49, "magnetic_order": "none"}, "notes_on_the_results": {"notes": ["The remaining notes are on the crystal's structure and ground state.", "Another structure of this formula, one from the Materials Project in space group Pnma, lies 22 meV per atom below the crystal."]}, "run_times": {"this_property": ["Our DFT code, r²SCAN single point with density of states (16 atoms, 100 k-points, 968-point k-mesh for the density of states): 45 s on 16 vCPUs (AMD EPYC)."]}}